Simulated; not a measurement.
{"property": "capture of carriers at a defect's level", "host": "rutile SnO₂", "formula": "SnO2", "space_group": "P4_2/mnm", "defect": "Tc on a site of Sn", "symbol": "Tc_Sn", "level": "(+2/+1)", "series": ["Capture at the levels of Tc_Sn in rutile SnO₂", "Capture at the (+2/+1) level of Tc_Sn in rutile SnO₂, alone and with a neighbouring defect", "Capture at the (+2/+1) level of defects on a site of Sn in rutile SnO₂", "Capture at the (+2/+1) level of Tc on a cation's site, in several hosts"], "method": "Every value is calculated by DFT, and not measured, in our plane-wave PAW DFT code. Each is under its method's name: the screened hybrid HSE06; DD-r²SCAN, which is r²SCAN with a share of 1/ε∞ = 0.243 of unscreened exact exchange; the middle-range hybrid HISS; or plain r²SCAN, whose gap is too narrow. The cell has 120 sites, on r²SCAN's lattice, with one mean-value k-point and smooth cutoffs centred on 510 eV (HSE06 and HISS) and 540 eV (DD-r²SCAN and r²SCAN). Each charge's start came from a search of many sites, shapes and spins in r²SCAN and HSE06. HSE06 relaxed those starts. To find two states that a downhill path joins, one charge's structure is then given the other charge and relaxed. Each method relaxed both states at those spins, and followed each along the line through the minima, with closed shells kept unpolarised. Lower electronic states were searched for at both minima's structures, and not at the other points. The points take a looser SCF tolerance than the default, which moved a test's energy by under 0.2 meV. Where the carrier leaves its orbital on the defect, the difference of the two curves is extended as a straight line. Levels have Kumagai and Oba's correction (Phys. Rev. B 89, 195205), and count from that method's own band edges. The ions beyond the cell are added, as a second vibration that a point charge displaces, to the relaxation energies, Huang–Rhys factors, light, barriers and cross-sections. Cross-sections follow Alkauskas, Yan and Van de Walle (Phys. Rev. B 90, 075202), on each method's anharmonic curves. All take HSE06's electron–phonon coupling with the bands within 26 meV of the edge, uncorrected for the cell's charge, and a point charge's Sommerfeld factor at HSE06's harmonic mean mass. That analysis is by our own code. There is no spin–orbit coupling, dispersion term, vibrational entropy or narrowing of the gap by vibrations.", "lab_check": {"result": "This kind missed most of the marks that were set before it was compared with measurements. Only its levels passed. The figures are HSE06's, mostly for Si, Ge and GaN, and no gate oxide or silicon nitride was checked.", "levels": "Passed in HSE06 and DD-r²SCAN, and missed in the other two. 55 of 57 were found, and missed by 0.13 eV on average (10% of the gap), and by up to 0.67. DD-r²SCAN's missed by 0.13, HISS's by 0.18 and r²SCAN's by 0.28. Differences within a host missed by 0.14 eV, which is 90% of their mean size, though those over 0.2 eV had the right sign in 93% of pairs. The only three in oxides (Ga₂O₃ and ZnO) were all about 0.4 eV too shallow (34 to 71% of their depth). HSE06's gaps of GaN and AlN are 8% too narrow, and the other hybrids' 5 to 16% too wide. Oxides' gaps may be further off.", "relaxation_energies": "Missed. 20 were too large by 0.17 eV on average (53% of the measured mean), as an offset and not a factor, and the other hybrids' were larger still. In GaN about 0.07 eV of that comes from how the measured ones are defined. Changes within a host were good to 28%, and those over 0.1 eV had the right sign in 96% of pairs. Ten phonon energies were 37% too low, largely as they leave out the ions beyond the cell.", "light": "Missed. All 16 energies were too low, by 0.45 eV on average (17%; DD-r²SCAN's missed by 12% and HISS's by 11%) and by up to 1.3 in ZnO, though changes over 0.2 eV within a host all had the right sign. Ten widths in GaN were within 11% on average, but their order was unreliable.", "cross_sections": "Missed badly. 30 of 44 got a value. The 16 that release under three times their relaxation energy were off by a median factor of 10, and by up to 10⁵. The other 14 were off by a median factor of about 6,000, and by up to 10¹⁰ or more, nearly all too low, as were all 7 at attractive centres.", "barriers": "Missed. The cross-sections' own had a value for only 11, which missed by 0.02 eV on average, or as much as their size. Of the 16 classical barriers on the curves, 8 were under 0.1 eV, and the rest were 0.12 to 2.3 eV. So a high barrier or a small cross-section here doesn't show that the real capture is slow."}, "known_error": "A random sample, of 69 levels of 25 defects, was repeated in HSE06 in a cell about twice as large, at one k-point. In gaps over 2 eV the levels moved by 0.3% of the gap on average, the relaxation energies by 1.5% of their mean and the barriers by 5% of theirs. In narrower gaps those were 1.3%, 7% and 27%, the last mostly in a few cases. Cross-sections typically moved under twofold, but at worst by over 10⁵ (in Ge). By the later, fuller set of those repeats, about one in nine distances between the minima, and one in seven Huang–Rhys factors, moved by 10% or more. Searching 26 crossings in all coordinates changed their barriers by about 20% of their mean, and lowered 5 by over 0.1 eV. In a small cell, VASP's HSE06 repeated 172 sums of the two relaxation energies to 0.3% of their mean in the wider gaps, and to 0.5% in the narrower. In one more it ended in another electronic state, and was 55% higher. A barrier that rests on an extended curve is rough. Searching 47 defects again, with three times the random moves, found a state that was over 0.1 eV lower at 5 of their 154 stable charges (3%), all in oxides.", "definitions": "Q is the mass-weighted distance along the straight line from the higher charge's minimum (x = 0) to the lower's (x = 1). A charge's relaxation energy is its energy at the other's structure above its own minimum. Its phonon energy is from the cell's curvature along Q about that minimum, and its Huang–Rhys factor counts the phonons in its relaxation. A barrier on the curves is the least classical energy at which the two states meet, with the carrier at its band's edge. Tunnelling or a crossing off the line can make a real activation energy far lower, and a repulsive centre's field adds to it. Marcus's is (released − λ)²/4λ, for the mean relaxation energy λ, where the two are within twofold. A capture is inverted if it releases more than the final charge's relaxation energy. Light's energies are vertical ones, between the level and that band's edge. They're given where they lie in the gap and both charges keep the carrier on the defect, and don't show that it glows. A width is at half height, for a Gaussian. It takes one vibration along the line for all those in the cell, and so is narrower than they would give wherever soft and stiff ones both take part. A cross-section is for direct capture by many phonons alone, into one final structure, and is the coefficient over √(3kT/m), with the density-of-states mass. It leaves out capture through excited or hydrogen-like states, other vibrations, Auger capture and light, so a real one can be far larger. The carrier is taken to be in its band, though many oxides trap holes by themselves. A host's atom between the sites, with an empty site beside it, has sometimes just swung aside by about 1 Å, with its bonds whole. A small v is a vacancy.", "band_gap_eV": {"HSE06": 2.86, "DD-r²SCAN": 3.99, "HISS": 4.05, "r²SCAN": 1.78}, "level_above_valence_band_eV": {"HSE06": 0.85, "DD-r²SCAN": 1.12, "HISS": 1.0, "r²SCAN": 0.32}, "distance_between_the_minima_u½Å": {"HSE06": 1.4, "DD-r²SCAN": 1.43, "HISS": 1.51, "r²SCAN": 1.22}, "longest_move_of_an_atom_Å": {"HSE06": 0.08, "DD-r²SCAN": 0.08, "HISS": 0.09, "r²SCAN": 0.06}, "part_of_each_relaxation_energy_from_ions_beyond_the_cell_eV": 0.28, "states": [{"charge": 2, "net_spin_μB": 1, "structure_in_HSE06": "One Tc lies on a 6-fold site of Sn, with 6 O at 1.89 to 1.92 Å.", "relaxation_energy_eV": {"HSE06": 0.78, "DD-r²SCAN": 0.83, "HISS": 0.9, "r²SCAN": 0.65}, "phonon_energy_meV": {"HSE06": 47, "DD-r²SCAN": 48, "HISS": 48, "r²SCAN": 46}, "Huang_Rhys_factor": {"HSE06": 14.0, "DD-r²SCAN": 15.0, "HISS": 16.0, "r²SCAN": 12.0}}, {"charge": 1, "net_spin_μB": 2, "structure_in_HSE06": "One Tc lies on a 6-fold site of Sn, with 6 O at 1.93 to 2.00 Å.", "relaxation_energy_eV": {"HSE06": 0.77, "DD-r²SCAN": 0.82, "HISS": 0.89, "r²SCAN": 0.67}, "phonon_energy_meV": {"HSE06": 47, "DD-r²SCAN": 48, "HISS": 48, "r²SCAN": 47}, "Huang_Rhys_factor": {"HSE06": 14.0, "DD-r²SCAN": 15.0, "HISS": 16.0, "r²SCAN": 12.0}}], "electron_capture": {"reaction": "Tc_Sn(+2) + e⁻ → Tc_Sn(+1)", "centre": "attractive", "energy_released_eV": {"HSE06": 2.01, "DD-r²SCAN": 2.87, "HISS": 3.05, "r²SCAN": 1.46}, "Marcus's_barrier_eV": {"HSE06": 0.49, "DD-r²SCAN": 1.26, "HISS": 1.3, "r²SCAN": 0.24}, "emitted_light_eV": {"HSE06": 1.23, "DD-r²SCAN": 2.04, "HISS": 2.16, "r²SCAN": 0.78}, "its_width_at_0_K_eV": {"HSE06": 0.49, "DD-r²SCAN": 0.51, "HISS": 0.52, "r²SCAN": 0.48}, "absorbed_light_that_frees_the_carrier_eV": {"HSE06": 2.79, "DD-r²SCAN": 3.7, "HISS": 3.95}, "doubts_on_the_cross_section": "The coupling along the line is very weak, as it is where symmetry forbids it, so other vibrations, or a band just past the edge, may carry the capture. With the coupling at Tc_Sn(+2) instead, HSE06 gives 5.2e-24 cm². An attractive centre often captures much faster through its hydrogen-like states.", "direct_multiphonon_cross_section_at_300_K_cm²": {"HSE06": 7.4e-22, "DD-r²SCAN": "under 1e-24", "HISS": "under 1e-24", "r²SCAN": 1.3e-19}, "in_HSE06": {"coupling_eV_per_u½Å": 0.0007, "coupling_taken_at": "Tc_Sn(+1)", "Sommerfeld_factor_at_300_K": 14.0, "coefficient_at_300_K_cm³_per_s": 1.8e-14, "cross_section_cm²": {"150 K": 4.5e-22, "450 K": 2.1e-21}, "its_activation_energy_near_300_K_eV": 0.05}}, "hole_capture": {"reaction": "Tc_Sn(+1) + h⁺ → Tc_Sn(+2)", "centre": "repulsive", "energy_released_eV": {"HSE06": 0.85, "DD-r²SCAN": 1.12, "HISS": 1.0, "r²SCAN": 0.32}, "barrier_on_the_curves_eV": {"HSE06": 0.0, "DD-r²SCAN": 0.03, "HISS": 0.0, "r²SCAN": 0.04}, "Marcus's_barrier_eV": {"HSE06": 0.0, "DD-r²SCAN": 0.03, "HISS": 0.0, "r²SCAN": 0.04}, "emitted_light_eV": {"HSE06": 0.08, "DD-r²SCAN": 0.29, "HISS": 0.11}, "absorbed_light_that_frees_the_carrier_eV": {"HSE06": 1.63, "DD-r²SCAN": 1.94, "HISS": 1.89, "r²SCAN": 0.99}, "direct_multiphonon_cross_section_at_300_K_cm²": {"HSE06": 1.2e-18, "DD-r²SCAN": 7.2e-19, "HISS": 1.2e-18, "r²SCAN": 1.9e-19}, "its_range_among_the_hybrids_in_decades": 0.2, "in_HSE06": {"coupling_eV_per_u½Å": 0.019, "coupling_taken_at": "Tc_Sn(+2)", "Sommerfeld_factor_at_300_K": 0.00067, "coefficient_at_300_K_cm³_per_s": 1.1e-11, "cross_section_cm²": {"150 K": 1.3e-19, "450 K": 2.9e-18}, "its_activation_energy_near_300_K_eV": 0.07}}, "agreement_between_methods": {"the_level_lies": {"in the gap's lower half": "HSE06, DD-r²SCAN, HISS and r²SCAN"}, "the_lower_barrier_on_the_curves_is": {"the hole's": "HSE06, DD-r²SCAN, HISS and r²SCAN"}, "the_electron's_capture_is": {"inverted": "HSE06, DD-r²SCAN, HISS and r²SCAN"}, "the_hole's_capture_is": {"inverted": "HSE06, DD-r²SCAN and HISS", "not inverted": "r²SCAN"}, "range_of_λ_among_the_hybrids_as_percent_of_its_mean": 14}, "atoms_in_HSE06": {"orbital_that_takes_the_carrier": "By Löwdin's projections at x = 0.5 and one k-point, which can make like atoms differ, it has 53% on Tc1 (mostly d), 9% on O3 (mostly p) and 9% on O4 (mostly p), and 1% on the half of the atoms that is furthest from the defect.", "bonds_and_near_distances_that_change_most_Å_from_+2_to_+1": ["O4–Tc1 1.924 → 2.001", "O3–Tc1 1.924 → 2.001", "Sn3–O4 2.172 → 2.097", "Sn4–O3 2.172 → 2.097", "Sn2–O1 2.211 → 2.138", "Sn1–O2 2.210 → 2.138"], "columns": "atom | place at x = 0, in Å from the defect's middle | move to x = 1, in Å | moments at x = 0 and 1, in μB | Bader charges likewise", "nearest_atoms": ["Tc1 | 0.00 0.00 0.00 | 0.00 0.00 0.00 | 0.83 1.59 | 2.69 2.50", "O1 | -1.33 -1.34 0.00 | -0.05 -0.04 0.00 | -0.02 0.02 | -1.12 -1.19", "O2 | 1.33 1.34 0.00 | 0.05 0.04 0.00 | -0.02 0.02 | -1.12 -1.19", "O3 | 0.88 -0.88 1.47 | 0.02 -0.03 0.07 | 0.02 0.08 | -1.14 -1.22", "O4 | -0.88 0.88 -1.47 | -0.03 0.03 -0.07 | 0.02 0.08 | -1.14 -1.22", "O5 | -0.88 0.88 1.47 | 0.00 0.01 0.01 | 0.02 0.03 | -1.14 -1.18", "O6 | 0.88 -0.88 -1.47 | 0.00 -0.01 -0.01 | 0.02 0.03 | -1.14 -1.18", "Sn1 | 2.39 2.40 -1.62 | -0.02 -0.02 0.02 | 0.00 0.01 | 2.63 2.63", "Sn2 | -2.39 -2.40 1.62 | 0.02 0.02 -0.02 | 0.00 0.01 | 2.63 2.63", "Sn3 | -2.41 2.41 -1.59 | 0.03 -0.02 -0.01 | 0.01 0.01 | 2.63 2.63", "Sn4 | 2.41 -2.41 1.59 | -0.03 0.02 0.01 | 0.01 0.01 | 2.63 2.63"]}, "curves_in_HSE06": {"columns": "x | Q in u½Å | the cell's energy in eV above its own minimum, of Tc_Sn(+2) | of Tc_Sn(+1). Brackets mark a point that the curve leaves out, as one charge's electrons are changing their state there or before it, and a dash one that wasn't obtained.", "points": ["-2.18 | -3.04 | 2.614 | (4.836)", "-1.62 | -2.26 | 1.410 | 3.484", "-1.07 | -1.50 | 0.607 | 2.143", "-0.53 | -0.73 | 0.144 | 1.147", "0.00 | 0.00 | 0.000 | 0.492", "0.25 | 0.35 | 0.031 | 0.278", "0.50 | 0.70 | 0.125 | 0.124", "0.75 | 1.05 | 0.281 | 0.031", "1.00 | 1.40 | 0.498 | 0.000", "1.53 | 2.13 | 1.155 | 0.144", "2.08 | 2.90 | (1.841) | 0.605", "2.63 | 3.67 | – | 1.404", "3.21 | 4.48 | – | 2.605"]}, "host_crystal": {"primitive_cell_Å": ["0.0000 0.0000 3.2007", "4.7596 0.0000 0.0000", "0.0000 4.7596 0.0000"], "supercell_matrix": [[-2, 2, -1], [2, -1, -2], [-2, -2, 1]], "nearest_image_Å": 12.4, "means_over_directions_in_r²SCAN": {"optical_permittivity": 4.12, "static_permittivity": 11.2, "mean_longitudinal_optical_phonon_meV": 79}, "masses_of_one_band_and_valley_in_HSE06": {"electron": {"density_of_states": 0.23, "harmonic_mean": 0.23}, "hole": {"density_of_states": 1.4, "harmonic_mean": 1.4}}}, "run_times": ["HSE06 relaxation and search for lower electronic states in our DFT code, 3 runs (120 atoms): 26 to 41 s each on one H100.", "HSE06 in our DFT code: both charges' relaxations, the points of both curves, and the searches for lower electronic states (120 atoms): 185 s on one H100.", "HSE06 relaxation of the perfect supercell, and band edges in the primitive cell, in our DFT code (120 atoms): 16 s on one H200.", "HSE06 electron–phonon couplings with the band edges in our DFT code (120 atoms): 131 s on one H100.", "DD-r²SCAN in our DFT code: both charges' relaxations, the points of both curves, and the searches for lower electronic states (120 atoms): 252 s on one H100.", "DD-r²SCAN relaxation of the perfect supercell, and band edges in the primitive cell, in our DFT code (120 atoms): 12 s on one H200.", "HISS in our DFT code: both charges' relaxations, the points of both curves, and the searches for lower electronic states (120 atoms): 251 s on one H100.", "HISS relaxation of the perfect supercell, and band edges in the primitive cell, in our DFT code (120 atoms): 22 s on one H200.", "r²SCAN in our DFT code: both charges' relaxations, the points of both curves, and the searches for lower electronic states (120 atoms): 763 s on 32 vCPUs (AMD EPYC 9755).", "r²SCAN relaxation of the perfect supercell, and band edges in the primitive cell, in our DFT code (120 atoms): 14 s on 32 vCPUs (Intel Xeon)."]}